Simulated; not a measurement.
{"formula": "UGeS", "space_group": "P4/nmm", "property": "Bader charges", "method": {"name": "r²SCAN, with Bader's analysis of the density", "program": "our DFT code", "known_error": "In our tests on over 100 crystals, our DFT code's and VASP's mean charges of an element differed by 0.01 e in the median, and by about 0.3 e at most, in perchlorates, where our DFT code's match a calculation with all the electrons."}, "notes": ["A Bader charge is not an oxidation state: in a salt it's usually smaller, and in an alloy it also counts how the atoms share the space.", "Our own script averages the atoms' charges, and gives any maximum of the density on a bond between two like atoms of a non-metal or metalloid to those atoms.", "Electrons between the atoms, as in an electride, count as an atom's unless the density has a maximum there.", "The values leave out spin–orbit coupling.", "The remaining notes are on the crystal's structure and ground state.", "A partly filled 5f shell has several states in r²SCAN, and a calculation can end in one that is up to 0.1 eV per atom above the lowest, with another gap and another ranking of the magnetic orders. In our tests, r²SCAN's volumes for metals with moments on uranium ran from 4% too small to 7% too large.", "DFT can miss strong correlation in the 5f bands of uranium, so the real states at the Fermi level may be quite different.", "r²SCAN can give a metal moments that are too large, or that the real one lacks, and can choose the wrong order."], "caution": "The crystal's structure or ground state is in some doubt; see the notes after the results.", "structure": {"origin_choice": 2, "cell": {"a": 3.852, "c": 8.551}, "sites": [["U", "2c", 0.25, 0.25, 0.2881], ["Ge", "2a", 0.75, 0.25, 0], ["S", "2c", 0.25, 0.25, 0.6288]], "relaxed_in": "r²SCAN", "starting_structure": "a calculated one from the Materials Project"}, "values": {"mean_charges_e": {"U": 1.77, "Ge": -0.54, "S": -1.23}, "mean_basin_volumes_Å3": {"U": 19.9, "Ge": 21.1, "S": 22.4}}, "ground_state": {"method": "r²SCAN", "program": "our DFT code", "energy_above_hull_meV_per_atom": 0, "magnetic_order": "antiferromagnetic"}, "notes_on_the_results": {"notes": ["The remaining notes are on the crystal's structure and ground state.", "The ground state's moments on uranium are the spins alone, without the orbital moments that spin–orbit coupling brings. The real moments on uranium, and their order, may be quite different, and in many such metals they vanish."]}, "run_times": {"this_property": ["Our DFT code, r²SCAN single point with Bader charges (12 atoms, 324 k-points, spin-polarised): 39 s on 16 vCPUs (AMD EPYC)."]}}